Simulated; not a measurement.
{"formula": "ThCl4", "space_group": "I4_1/amd", "property": "relaxed structure and formation energy", "method": {"name": "r²SCAN+rVV10", "program": "our DFT code", "known_error": "On compounds with a large volume per atom in our tests, it missed measured formation enthalpies by 0.06 eV per atom and volumes by 1.7% on average. Its competing phases and elements may have used any of our builds. Put on one zero, their energies agreed within 0.13 meV per atom in nine of ten, but about one magnetic run in fifty ended in another state."}, "notes": ["The values with spin–orbit coupling rest on a further run, with no atom moved. All the others leave it out. In our tests on ThN and ThTe, the coupling raised the formation energy by 0.01 eV per atom in our DFT code, but by 0.06 and 0.03 in VASP.", "The hull is built from a list of measured and predicted phases of these elements, in the same method. Most of those were relaxed by a learned potential and then loosely by DFT, which in a few left the potential's cell as it was.", "In our tests the cohesive energies of Th to Cm missed by up to 1 eV per atom.", "The formation energy is relative to fcc Th and Cl₂ molecules.", "A real form can lie above another if it is made at high pressure or temperature. DFT can also misrank two forms, as r²SCAN puts rutile above anatase, and hcp Co above bcc.", "Thorium has no stable isotope, so this crystal is radioactive.", "The gap of a halide in r²SCAN+rVV10 is typically 25 to 35% too narrow, by our tests.", "With spin–orbit coupling a gap in r²SCAN+rVV10 is usually too narrow, so it needn't be nearer the real one than the gap without."], "caution": "Some of these results are doubtful; see the notes after them.", "structure": {"origin_choice": 2, "cell": {"a": 8.508, "c": 7.46}, "sites": [["Th", "4a", 0, 0.75, 0.125], ["Cl", "16h", 0, 0.0629, 0.2024]], "relaxed_in": "r²SCAN+rVV10", "before_relaxation": {"source": "a measured one from the Crystallography Open Database", "space_group": "I4_1/amd", "origin_choice": 2, "cell": {"a": 8.486, "c": 7.465}, "sites": [["Th", "4a", 0, 0.75, 0.125], ["Cl", "16h", 0, 0.0633, 0.2008]]}}, "values": {"formation_energy_eV_per_atom": -2.575, "energy_above_hull_meV_per_atom": 14, "cohesive_energy_eV_per_atom": 4.89, "band_gap_eV": 4.2, "gap_is_direct": true, "least_direct_gap_eV": 4.2, "density_g_per_cm3": 4.6, "volume_Å3_per_atom": 27.0, "magnetic_order": "none", "formation_energy_with_spin_orbit_eV_per_atom": -2.574, "band_gap_with_spin_orbit_eV": 4.07, "least_direct_gap_with_spin_orbit_eV": 4.15, "dimensions_of_bonding": 3, "is_polar": false, "nearest_neighbours_Å": {"Th–Cl": 2.72}, "neighbours": {"Th": "8 Cl (4 at 2.72 and 4 at 2.92 Å) [distorted ThCl₈ triangular dodecahedron]", "Cl": "2 Th at 2.72 and 2.92 Å (111° apart)"}, "lowest_mixture_of_other_formulas": [{"formula": "ThCl5", "space_group": "P2_1/c", "share_of_atoms": 0.6, "formation_energy_eV_per_atom": -2.126, "structure_is_by_analogy": true}, {"formula": "ThCl3", "space_group": "P6_3/m", "share_of_atoms": 0.4, "formation_energy_eV_per_atom": -2.376, "structure_is_by_analogy": true}], "energy_above_that_mixture_meV_per_atom": -349}, "measured": ["Measured at an unlisted temperature: a = 8.486 Å and c = 7.465 Å (Mucker et al., Acta Crystallographica B 25, 2362, 1969; COD 2107082). The relaxed volume is 0.5% larger. In the measured cell, the relaxed fractional coordinates put every atom within 0.02 Å of its measured place.", "The measured enthalpy of formation is −2.459 eV per atom, at 298 K, taken here to be of the form with space group I4_1/amd (quoted by Ocádiz Flores et al., Thermo, 2021).", "The measured melting point is 1042 K (quoted by Ocádiz Flores et al., Thermo, 2021).", "The measured heat of fusion is 12.3 ± 1 kJ per mole of atoms, at 1,042 K (quoted by Ocádiz Flores et al., Thermo, 2021).", "A measured enthalpy of formation is usually for about 298 K, and from the elements in their standard states. It includes zero-point motion and the heat that the compound and its elements take up from 0 K, which a calculated formation energy leaves out.", "Measured: cohesive energy 4.75 eV per atom (heats of formation).", "Measured: density 4.59 g/cm³ (tetragonal).", "Measured: density 4.59 g/cm³ (288 to 298 K).", "Measured: formation enthalpy -1186 kJ/mol (298.15 K, recommended average of solution calorimetry results).", "Measured: formation enthalpy -1186.2 kJ/mol (298 K).", "Measured: formation enthalpy -1191 kJ/mol (298 K).", "Measured: volume 26.98 Å³/atom (diffraction)."], "notes_on_the_results": {"notes": ["A learned potential took the relaxation's first steps, and DFT finished it. Its relaxation looked for no distortion of lower symmetry, except any that an order of spins or orbitals brings. A separate calculation of its harmonic phonons, in the same method, gave an imaginary mode. That may mean that the crystal would distort at 0 K. These values are for the structure as given.", "Through its 8 Cl, Th shares edges with 4 Th.", "The crystal lies 14 meV per atom above another structure of this formula, one from the Materials Project in space group I4_1/a. That structure has a formation energy of −2.589 eV per atom and 26.4 Å³ per atom, and is listed with 10 atoms in its primitive cell. On its own mesh of k-points, that structure's gap is 4.2 eV in r²SCAN+rVV10. The Materials Project or the COD lists a sample in that space group.", "The relaxed crystal is itself among the listed phases, one from the Materials Project, and the Materials Project or the COD lists a sample in its space group.", "No moments survive from a start with parallel spins.", "The band gap is direct, at Γ. The conduction bands are as low at the zone-boundary point k = (1, 0, 0), to within 0.01 eV. Here k is in the reciprocal axes of the conventional cell."]}, "run_times": {"relaxation_and_ground_state": ["Our DFT code, r²SCAN+rVV10 single point, 3 runs (10 atoms): from 7 s (3×3×3 k-mesh) to 14 s (32 k-points, spin-polarised) on 4 vCPUs (AMD EPYC), summing to 31 s.", "Our DFT code, r²SCAN+rVV10 relaxation (10 atoms, 32 k-points, 5 steps): 11 s on 4 vCPUs (AMD EPYC).", "Our DFT code, r²SCAN+rVV10 single point with band energies, 3 runs (10 atoms, 32 k-points): from 9 s (bands at 17 k-points) to 16 s (bands at 36 k-points) on 4 vCPUs (AMD EPYC), summing to 36 s.", "Our DFT code, r²SCAN+rVV10+SOC single point with band energies, 2 runs (10 atoms, 3×3×3 k-mesh): 6 s (with a search for the band edges over many further k-points) and 9 s (bands at 8 k-points) on 16 vCPUs (AMD EPYC).", "Together these used 9.2 vCPU-minutes."]}}